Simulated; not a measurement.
{"formula": "Ta6VW", "space_group": "I4/mmm", "property": "relaxed structure and formation energy", "method": {"name": "r²SCAN", "program": "dft", "known_error": "On magnetic metals in our tests, it missed measured formation enthalpies by 0.08 eV per atom and volumes by 2% on average. Its competing phases and elements may have used any of our builds. Put on one zero, their energies agreed within 0.13 meV per atom in nine of ten, but about one magnetic run in fifty ended in another state."}, "notes": ["A learned potential took the relaxation's first steps, and DFT finished it. No distortion of lower symmetry was looked for, except any that an order of spins or orbitals brings, so the crystal may be unstable against one.", "The values with spin–orbit coupling rest on a further run, with no atom moved and the spins started along c. All the others leave it out.", "The hull is built from a list of measured and predicted phases of these elements, in the same method. Most of those were relaxed by a learned potential and then loosely by DFT, which in a few left the potential's cell as it was.", "In our tests the cohesive energies of 22 transition metals missed by 0.4 eV per atom on average, and a compound carries its elements' errors in proportion.", "The states at the Fermi level are averaged over about 0.1 eV.", "A label such as Ta1 counts that element's sites, in the structure's order.", "The formation energy is relative to bcc Ta, bcc V and bcc W.", "Our list of phases has no other structure of this formula, so none was compared.", "r²SCAN can give a metal moments that are too large, or that the real one lacks, and can choose the wrong order."], "values": {"formation_energy_eV_per_atom": -0.031, "energy_above_hull_meV_per_atom": 37, "cohesive_energy_eV_per_atom": 7.58, "band_gap_eV": 0.0, "states_at_fermi_level_per_eV_per_atom": 0.89, "unenhanced_sommerfeld_coefficient_mJ_per_K2_per_mol_of_atoms": 2.1, "density_g_per_cm3": 15.83, "volume_Å3_per_atom": 17.32, "magnetic_order": "antiferromagnetic", "kind_of_order_is_decided_in_this_method": true, "net_moment_μB_per_formula_unit": 0.0, "formation_energy_with_spin_orbit_eV_per_atom": -0.032, "band_gap_with_spin_orbit_eV": 0.0, "states_at_fermi_level_with_spin_orbit_per_eV_per_atom": 0.91, "dimensions_of_bonding": 3, "is_polar": false, "nearest_neighbours_Å": {"Ta–V": 2.79, "Ta–W": 2.79, "Ta–Ta": 2.86}, "neighbours": {"Ta1": "12 Ta (8 at 2.86 and 4 at 3.24 Å), 1 V at 3.29 Å and 1 W at 3.30 Å", "Ta2": "2 V at 2.79 Å, 2 W at 2.79 Å and 10 Ta at 2.86 to 3.42 Å", "V": "10 Ta (8 at 2.79 and 2 at 3.29 Å) and 4 W at 3.24 Å", "W": "10 Ta (8 at 2.79 and 2 at 3.30 Å) and 4 V at 3.24 Å"}, "lowest_mixture_of_other_formulas": [{"formula": "Ta", "space_group": "P-42_1m", "share_of_atoms": 0.417, "formation_energy_eV_per_atom": -0.01, "lies_below_the_elements_reference": true, "structure_is_from": "the Materials Project"}, {"formula": "Ta3W", "space_group": "Immm", "share_of_atoms": 0.333, "formation_energy_eV_per_atom": -0.064, "structure_is_from": "Alexandria"}, {"formula": "Ta2V3W", "space_group": "R-3m", "share_of_atoms": 0.25, "formation_energy_eV_per_atom": -0.171, "structure_is_from": "Alexandria"}], "energy_above_that_mixture_meV_per_atom": 37}, "structure": {"cell": {"a": 4.587, "c": 13.167}, "sites": [["Ta", "4e", 0, 0, 0.2497], ["Ta", "8g", 0, 0.5, 0.1203], ["V", "2a", 0, 0, 0], ["W", "2b", 0, 0, 0.5]], "relaxed_in": "r²SCAN", "before_relaxation": {"source": "a calculated one from the Alexandria database", "space_group": "I4/mmm", "cell": {"a": 4.606, "c": 13.165}, "sites": [["Ta", "4e", 0, 0, 0.2487], ["Ta", "8g", 0, 0.5, 0.1198], ["V", "2a", 0, 0, 0], ["W", "2b", 0, 0, 0.5]]}}, "run_times": {"relaxation_and_ground_state": ["The learned potential PET-OMat, first guess at the structure, which DFT may not use (8 atoms): 13 s on 4 vCPUs (AMD EPYC).", "r²SCAN single point, 7 runs: from 6 s (8 atoms, 243 k-points, light settings) to 40 s (8 atoms, 800 k-points, spin-polarised) on 4 vCPUs (AMD EPYC), summing to 1.9 min.", "r²SCAN single point, 4 runs (16 atoms, spin-polarised): from 10 s (128 k-points, light settings) to 55 s (392 k-points) on 16 vCPUs (AMD EPYC), summing to 93 s.", "r²SCAN relaxation, 3 runs (spin-polarised): from 15 s (8 atoms, 256 k-points, 6 steps) to 68 s (16 atoms, 392 k-points, 4 steps) on 16 vCPUs, summing to 2.0 min.", "r²SCAN single point with band energies (16 atoms, 392 k-points, bands at 241 k-points, spin-polarised): 73 s on 16 vCPUs (AMD EPYC).", "r²SCAN single point with density of states (16 atoms, 100 k-points, 800-point k-mesh for the density of states, spin-polarised): 38 s on 16 vCPUs (AMD EPYC).", "r²SCAN+SOC single point with density of states (16 atoms, 100 k-points, 800-point k-mesh for the density of states): 2.0 min on 16 vCPUs (AMD EPYC).", "Together these used 2.1 vCPU-hours."]}}